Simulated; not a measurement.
{"what": "The least recoil energy that knocks Cl off a surface, as in sputtering and in the ion step of plasma atomic layer etching", "surface": "bare Al(100), then modified (added Cl: 24 in the cell, or 18.9 per nm²)", "kick": "It's given to the Cl atom, along the outward normal.", "series": "Other records change the material, its ending, the modifier, its coverage, the kicked atoms or the angle.", "method": "Born–Oppenheimer molecular dynamics in plane-wave PAW DFT, with r²SCAN in VASP, a cutoff of 400 eV and no dipole correction. It has a shifted 2×2 mesh, Gaussian smearing of 0.2 eV, whose free energy it follows, and the PAW files Al and Cl.", "search": "The kicked atoms are given one common velocity, and the rest start still, at 0 K. Velocity Verlet moves them on VASP's forces, with no thermostat and a time step that keeps each move under about 0.1 Å. As bonds stretch, the electrons are solved again from spin-polarised starts, and a lower state is taken. A trial near the threshold then goes back to about where that state became the lower. The energy that it still gains is added to the outward motion of the kicked atoms and their ligands. A trial ends once the leading atom has turned back, or has come clear, with whatever it carries, by 2.5 Å more than the covalent radii's sum and at least 4 Å, or by 0.8 Å less once it's over the whole slab and pulled by under 0.2 eV/Å. One that does neither in 1.6 ps or 700 steps, or that nears the slab's next image, counts as not leaving. One that is clear counts as leaving if it has energy to spare. That is its kinetic energy along the normal, less the binding that remains and the numerical drift of the total energy, of which a hot molecule, or one with atoms that weren't kicked, is charged only its rise's share. The binding comes from the slab and the fragment calculated apart, each neutral and as it stands. Kicks are tried until one that takes it off and one that doesn't lie within 6%. That assumes that a stronger kick never does less, which can fail where the atom runs into others or can take them with it. Where that seemed likely, a weaker kick was tried too.", "limits": "This is one site and one direction, and counts only the first flight. What leaves is taken to be neutral, and the electrons stay in their lowest state that was found. Their total spin is free to change, which a real flight may be too quick for, and would then cost more. There are no vibrations, which would spread the threshold, and no spin–orbit coupling, which would lower it for a heavy open-shell atom. It isn't the ion energy at which sputtering begins, since an ion passes on only part of its energy, and that has to be turned outwards.", "check_against_measurements": "Three thresholds in r²SCAN were checked against electron-beam damage. A threshold's largest part is the energy to free an atom, which was checked by 24 elements' cohesive energies, without zero-point or spin–orbit terms. In r²SCAN those are a mean of 0.36 eV (6%) off, and the differences between elements 0.51 eV (25%), of which 94% have the right sign. The three thresholds meet the marks that were set beforehand, but those differences miss theirs, of 20%, so a comparison between elemental solids is rough. Its bonds to other elements weren't checked.", "slab": "Al₈₀Cl₂₄, over 127 Å². The slab was cut from the bulk crystal, with 5 atomic layers. The lowest 2 are held at the bulk's places. The modified layer is the lowest, in r²SCAN+rVV10 in our DFT code, of those that learned potentials proposed after 23,698 trial structures. A plasma leaves a layer that is less ordered, and often thicker. Its lattice is r²SCAN+rVV10's, from our DFT code. Its free atoms were relaxed in r²SCAN in VASP, to a largest force of 0.04 eV/Å.", "threshold_in_r²SCAN": {"eV": 3.26, "between_eV": [3.164, 3.348], "found": "as the middle of those two kicks, to within 2.8%", "the_Cl_leaves_just_above_it_as": "Cl₃Al"}, "the_kicked_atoms": {"about": "In r²SCAN, before the kick. Bonds are judged by distance, up to 1.25 times the covalent radii's sum, but none is counted between a compound's cations, and only one for an H on a non-metal. Bader's charges scatter by about 0.1 e between like atoms.", "kicked_mass_Da": 35.5, "depth_of_the_Cl_under_the_highest_atom_Å": 0.0, "bonds_to_the_rest_Å": {"Cl–Al": [2.06]}, "Bader_charges_e": {"the_kicked_Cl": -0.77, "mean_of_the_atoms_that_hold_it": {"Al": 2.37}}}, "frozen_removal_energy": {"about": "The energy to take the kicked atoms far away with every atom frozen, theirs and the slab's, as single points on the r²SCAN structure. The slab and the free atoms are each neutral, and each the lowest that a few starting spins led to. The other methods start from r²SCAN's electronic states, and only rVV10 has long-range dispersion. Nothing relaxes, so it's more than a desorption energy.", "eV": {"r²SCAN": 4.89, "r²SCAN+rVV10": 5.01, "PBEsol": 5.04, "RPBE": 4.5}, "the_methods": "agree that it costs energy", "spread_eV": 0.55, "spread_%_of_r²SCAN's": 11.2, "moments_in_r²SCAN_μB": {"free Cl": 1, "the slab that is left": 0.93}, "note": "The slab that is left has 1.0 μB in PBEsol and 1.0 μB in RPBE."}, "trials_in_r²SCAN": [{"kick_eV": 2.689, "outcome": "the Cl turned back", "after_fs": 455, "steps_calculated": 121, "highest_rise_Å": 2.32, "drift_of_the_total_energy_%_of_the_kick": -1.9}, {"kick_eV": 3.164, "outcome": "the Cl turned back", "after_fs": 332, "steps_calculated": 91, "highest_rise_Å": 2.7, "drift_of_the_total_energy_%_of_the_kick": 0.2}, {"kick_eV": 3.348, "outcome": "Cl₃Al leaves", "after_fs": 660, "steps_calculated": 176, "highest_rise_Å": 3.53, "kinetic_energy_along_the_normal_eV": 0.29, "binding_that_remains_eV": 0.04, "spare_eV": 0.25, "drift_of_the_total_energy_%_of_the_kick": -0.4}, {"kick_eV": 5.58, "outcome": "Cl₂Al leaves", "after_fs": 227, "steps_calculated": 96, "highest_rise_Å": 4.78, "kinetic_energy_along_the_normal_eV": 1.39, "binding_that_remains_eV": 0.07, "spare_eV": 1.34, "drift_of_the_total_energy_%_of_the_kick": -0.7}, {"kick_eV": 7.149, "outcome": "Cl₂Al leaves", "after_fs": 202, "steps_calculated": 90, "highest_rise_Å": 5.02, "kinetic_energy_along_the_normal_eV": 1.98, "binding_that_remains_eV": 0.05, "spare_eV": 1.92, "gained_by_changes_of_spin_state_eV": 0.02, "drift_of_the_total_energy_%_of_the_kick": 0.2}], "the_slowest_flight_that_left": {"about": "In r²SCAN, after the kick of 3.348 eV. The rise, the kinetic energy and the pull are along the normal, for the centre of mass of the kicked atoms with any ligands that hung on them, less any that have broken away. Their moment is that within the PAW spheres, which hold only part of it.", "columns": ["fs", "rise_Å", "kinetic_energy_eV", "the_cell's_potential_energy_eV", "pull_back_eV_per_Å", "moment_μB"], "rows": [[14.07, 0.57, 2.51, 0.69, 2.41, 0.0], [30.36, 1.08, 1.14, 1.37, 2.91, 0.0], [62.75, 1.51, 0.12, 1.76, -1.99, 0.0], [97.81, 2.04, 0.19, 2.06, 2.39, 0.0], [208.41, 2.51, 0.13, 1.31, -1.13, 0.0], [527.34, 3.03, 0.15, 1.67, 0.89, 0.0], [601.36, 3.5, 0.04, 1.58, 1.51, 0.0]], "hardest_pull_eV_per_Å": 2.98, "at_a_rise_of_Å": 1.23, "as_Cl₃Al_comes_clear": {"angle_from_the_normal_deg": 38, "kinetic_energy_of_its_sideways_motion_eV": 0.17, "kinetic_energy_of_its_rotation_and_vibration_eV": 0.49, "kinetic_energy_of_the_slab_eV": 0.96, "largest_move_of_an_atom_of_the_slab_Å": 1.95}}, "least_energy_of_a_particle_that_could_give_the_kick": {"about": "By the kinematics of one elastic head-on collision, from the r²SCAN threshold. They hold only for one direct hit from behind the atom, as by an electron that has crossed a thin foil, and aren't thresholds for a plasma's ions.", "an_ion_eV": {"He": 8.93, "Ne": 3.52, "Ar": 3.27, "Kr": 3.9, "Xe": 4.86}, "an_electron_keV": 50.1}, "tests_of_the_method": {"The frozen removal energy in r²SCAN on a Γ-centred 3×3 mesh": {"eV": 4.9, "difference_eV": 0.01, "difference_%": 0.2}}, "structure": {"about": "In Å, with atoms counted from 0.", "cell": [[11.281, 0.0, 0.0], [0.0, 11.281, 0.0], [0.0, 0.0, 28.0]], "symbols": ["Al", "Al", "Al", "Al", "Al", "Al", "Al", "Al", "Al", "Al", "Al", "Al", "Al", "Al", "Al", "Al", "Al", "Al", "Al", "Al", "Al", "Al", "Al", "Al", "Al", "Al", "Al", "Al", "Al", "Al", "Al", "Al", "Al", "Al", "Al", "Al", "Al", "Al", "Al", "Al", "Al", "Cl", "Cl", "Cl", "Al", "Al", "Al", "Al", "Al", "Al", "Al", "Al", "Al", "Al", "Al", "Al", "Al", "Al", "Al", "Al", "Al", "Al", "Al", "Al", "Al", "Cl", "Cl", "Cl", "Al", "Al", "Al", "Al", "Al", "Al", "Al", "Al", "Al", "Al", "Al", "Cl", "Cl", "Cl", "Cl", "Cl", "Al", "Al", "Al", "Cl", "Cl", "Cl", "Al", "Al", "Al", "Cl", "Cl", "Cl", "Cl", "Cl", "Cl", "Cl", "Al", "Cl", "Cl", "Cl"], "positions": [[1.41, 1.41, 2.0], [1.41, 4.23, 2.0], [1.41, 7.051, 2.0], [1.41, 9.871, 2.0], [4.23, 1.41, 2.0], [4.23, 4.23, 2.0], [4.23, 7.051, 2.0], [4.23, 9.871, 2.0], [7.051, 1.41, 2.0], [7.051, 4.23, 2.0], [7.051, 7.051, 2.0], [7.051, 9.871, 2.0], [9.871, 1.41, 2.0], [9.871, 4.23, 2.0], [9.871, 7.051, 2.0], [9.871, 9.871, 2.0], [2.82, 2.82, 3.994], [2.82, 5.64, 3.994], [2.82, 8.461, 3.994], [2.82, 0.0, 3.994], [5.64, 2.82, 3.994], [5.64, 5.64, 3.994], [5.64, 8.461, 3.994], [5.64, 0.0, 3.994], [8.461, 2.82, 3.994], [8.461, 5.64, 3.994], [8.461, 8.461, 3.994], [8.461, 0.0, 3.994], [0.0, 2.82, 3.994], [0.0, 5.64, 3.994], [0.0, 8.461, 3.994], [0.0, 0.0, 3.994], [4.216, 4.226, 6.075], [4.239, 7.061, 6.056], [7.089, 4.227, 6.084], [7.022, 7.017, 6.085], [5.636, 5.56, 8.088], [5.655, 8.482, 8.057], [8.428, 5.659, 8.23], [8.477, 8.441, 8.033], [9.871, 5.968, 14.66], [9.815, 6.688, 12.507], [8.25, 6.614, 15.776], [11.774, 6.152, 15.44], [4.216, 9.867, 6.075], [4.239, 12.702, 6.056], [7.089, 9.867, 6.084], [7.022, 12.658, 6.085], [5.636, 11.2, 8.088], [5.654, 14.122, 8.057], [8.428, 11.299, 8.23], [8.477, 14.081, 8.033], [6.972, 18.357, 10.047], [9.822, 7.032, 6.085], [9.861, 9.862, 6.062], [12.716, 7.056, 6.053], [12.659, 9.859, 6.054], [11.272, 8.381, 8.061], [11.237, 11.309, 8.032], [14.08, 8.506, 8.115], [14.098, 11.307, 7.976], [15.607, 8.842, 14.713], [15.782, 11.705, 12.095], [15.465, 7.043, 9.792], [12.668, 15.668, 9.83], [15.517, 9.479, 12.531], [14.078, 9.334, 16.011], [17.53, 9.305, 15.306], [9.822, 12.673, 6.085], [9.861, 15.502, 6.062], [12.716, 12.696, 6.053], [12.659, 15.499, 6.054], [11.272, 14.022, 8.061], [11.237, 16.949, 8.032], [14.08, 14.147, 8.115], [14.098, 16.947, 7.976], [15.607, 14.482, 14.713], [15.782, 17.346, 12.095], [15.464, 12.684, 9.792], [17.982, 17.326, 12.285], [14.078, 14.973, 16.011], [15.24, 12.31, 14.221], [15.517, 15.12, 12.531], [17.53, 14.946, 15.305], [10.545, 8.855, 12.24], [9.908, 4.12, 9.902], [6.972, 12.718, 10.047], [7.471, 14.499, 11.244], [12.464, 8.589, 13.059], [9.368, 3.877, 14.088], [9.87, 11.609, 14.66], [10.545, 14.495, 12.239], [9.908, 9.76, 9.902], [7.472, 20.139, 11.244], [12.464, 14.23, 13.057], [9.814, 12.329, 12.506], [8.249, 12.255, 15.775], [11.773, 11.794, 15.439], [9.367, 9.518, 14.087], [17.982, 11.685, 12.285], [12.668, 21.308, 9.829], [12.95, 22.657, 11.531], [15.241, 6.67, 14.222], [12.95, 17.018, 11.53]], "held_atoms": [0, 1, 2, 3, 4, 5, 6, 7, 8, 9, 10, 11, 12, 13, 14, 15, 16, 17, 18, 19, 20, 21, 22, 23, 24, 25, 26, 27, 28, 29, 30, 31], "kicked_atoms": [66], "direction_of_the_kick": [0, 0, 1], "moves_of_over_0.2_Å_by_the_end_of_the_trial_at_3.348_eV": {"Al 40": [-0.18, 0.52, 0.46], "Cl 41": [0.32, 0.43, 0.46], "Cl 42": [-0.06, 0.81, 0.46], "Cl 43": [-0.42, 0.08, 0.78], "Al 50": [0.06, -0.19, -0.07], "Al 51": [0.05, -0.12, 0.25], "Al 52": [-0.06, -0.05, -0.29], "Al 61": [1.71, -2.53, 4.66], "Al 62": [0.12, -0.19, -0.1], "Al 63": [0.02, -0.34, 0.26], "Cl 65": [0.09, -0.1, -0.95], "Cl 66": [3.96, -5.0, 3.45], "Cl 67": [0.94, -1.43, 4.54], "Al 76": [0.08, -0.42, 0.14], "Al 77": [0.93, -0.54, 0.13], "Cl 79": [-0.87, 0.66, 1.61], "Cl 80": [0.23, -0.34, 0.33], "Cl 81": [-0.06, -0.32, -0.15], "Cl 82": [-0.31, 0.03, 0.45], "Cl 83": [0.13, -0.91, 0.09], "Al 84": [0.62, 0.27, 0.13], "Al 85": [-0.02, 0.25, 0.05], "Al 86": [0.03, -0.28, -0.17], "Cl 87": [-0.51, 0.75, 0.41], "Cl 88": [0.37, 0.24, 0.52], "Cl 89": [-0.49, 0.68, 0.15], "Al 90": [0.27, 0.28, 0.13], "Al 91": [-0.37, 0.72, 0.28], "Cl 93": [0.31, -0.54, 0.0], "Cl 94": [-0.33, 0.97, 0.27], "Cl 95": [-0.27, 0.77, 0.45], "Cl 96": [0.61, -0.26, 0.64], "Cl 97": [0.43, 0.15, -0.29], "Cl 98": [0.2, 0.51, -0.3], "Cl 99": [0.17, -0.04, -0.14], "Cl 101": [-0.22, 0.1, 0.03], "Cl 102": [0.83, -0.03, 3.64], "Cl 103": [0.43, 0.35, -0.22]}}, "run_times": ["r²SCAN relaxation in VASP (104 atoms): 1,841 s on 32 vCPUs (Intel Xeon).", "single point in VASP (r²SCAN), 7 runs (100 to 104 atoms): 345 to 2,665 s each on 32 vCPUs (AMD EPYC, Intel Xeon).", "single points of a free atom or molecule in VASP, in several spin states (r²SCAN), 4 runs (1 to 4 atoms): 31 to 53 s each on 16 vCPUs (AMD EPYC, Intel Xeon).", "a leg of a r²SCAN trajectory in VASP, 17 runs (104 atoms): 535 to 13,936 s each on 32 vCPUs (AMD EPYC, Intel Xeon).", "single points in VASP (r²SCAN, r²SCAN+rVV10, PBEsol, RPBE), 2 runs (103 to 104 atoms): 548 to 1,556 s each on 32 vCPUs (AMD EPYC).", "single points of a free atom or molecule in VASP, in several spin states (r²SCAN, r²SCAN+rVV10, PBEsol, RPBE) (1 atoms): 41 s on 16 vCPUs (AMD EPYC).", "r²SCAN single point in VASP, with Bader's charges by critic2 (104 atoms): 571 s on 32 vCPUs (Intel Xeon)."]}